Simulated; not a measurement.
{"material": "amorphous Y₀.₇Si₀.₃O₁.₆₅ on GaN", "family": "amorphous insulators on GaN and silicon carbide", "design": {"channel": "GaN", "host": "Y", "guest": "Si", "share": 0.3, "nitrogen": 0}, "what": "band alignment of amorphous Y₀.₇Si₀.₃O₁.₆₅ on GaN(0001)", "method": "The line-up is the mean of 10 stacks in r²SCAN, and the insulator's edges are the median of 6 vibrating cells in dielectric-dependent PBE0. All were quenched with the learned potential PET-MAD. The channel's edges are HSE06's, with spin–orbit coupling. The code is our DFT code, but for the channel's lattice and spin–orbit shift and the permittivity, which are VASP's. The interfaces are abrupt, with no interlayer. A stack has a gap if r²SCAN gives it over 0.3 eV at its one k-point. The others are averaged in, and the barriers are unsound if they are the majority. The optical permittivity is from r²SCAN in VASP.", "check_against_measurements": {"summary": "Barriers for holes were compared with 18 photoemission values from three groups, mostly of simple oxides on GaN. A change of insulator within one group's values was 0.63 eV off, against 1.03 eV for predicting no change, but among the metal oxides alone it was hardly better than predicting no change. Barriers for electrons failed the same check (1.6 eV off, no better than no change), and oxynitrides, the interface's own dipole and the other properties are unchecked.", "properties": {"barrier for holes": {"bar": "missed, with an error in a change of 0.63 eV, where 0.5 was allowed and predicting no change gives 1.03", "least_change_taken_as_resolved": "0.65 eV"}}, "failed": {"barrier for electrons": "an error in a change of 1.63 eV, against a bar of 0.50 and 1.60 for predicting no change"}}, "known_limit": "Against 12 measured cases on GaN and SiC, ten of this method's conduction edges were within about 0.8 eV, as often high as low. MgO's was about 3 eV too low, and that of an oxide of Al and Ti 1.5 eV too high. So a change in the barrier for electrons between insulators was no better than predicting none.", "caveats": ["By our own rule, a cell is partly crystallised if its cations' strongest Bragg peak is over half a perfect crystal's. Glassy ones have 0.15 to 0.4 of it, and some lie between.", "The hybrid's gaps of these glasses can miss those of real films by about 2 eV either way. Silica's is 9.9 eV against a measured 8.9 (Afanas'ev and Stesmans, 2000), and MgO's barriers on GaN are 2.3 eV for holes and 0.1 for electrons, against a measured 1.2 and 2.8 (Supardan and colleagues, 2019)."], "percent_of_stacks_with_a_gap": 100.0, "channel_gap_ev": 3.154, "values": {"electron_barrier_ev": 2.27, "hole_barrier_ev": 1.127, "insulator_gap_ev": 6.551, "density_g_cm3": 4.33, "optical_permittivity": 3.31}, "standard_errors_of_sampling": {"electron_barrier_ev": 0.149, "hole_barrier_ev": 0.159, "insulator_gap_ev": 0.078, "density_g_cm3": 0.012, "optical_permittivity": 0.015}, "partly_crystallised_but_counted_with_the_rest": {"stacks": "0 of 10", "cells_of_the_glass": "0 of 6"}, "definitions": "The barrier for holes is the channel's valence edge less the insulator's, and that for electrons is the insulator's conduction edge less the channel's. By our own rule, the glass's valence edge passes over one filled level for every 20 anions, which in oxides usually puts it 0.2 to 0.7 eV under the highest, and with nitrogen can put it further. Its conduction edge passes over up to as many empty levels that are spread over fewer than ten atoms.", "run_times": ["r²SCAN and HSE06 on the channel's crystal in our DFT code (4 atoms): 11 s on 16 vCPUs (Intel Xeon).", "melt, quench and vibrations of the glass with PET-MAD, 6 runs (106 atoms): 1,943 to 2,225 s each on 4 vCPUs (AMD EPYC).", "r²SCAN relaxation of the glass in our DFT code, 6 runs (106 atoms): 108 to 1,017 s each on 16 vCPUs (AMD EPYC, Intel Xeon).", "levels of the glass in our DFT code, once with HSE06 and twice with dielectric-dependent PBE0, 6 runs (106 atoms): 289 to 596 s each on 16 vCPUs (AMD EPYC, Intel Xeon).", "melt and quench of the insulator on the channel with PET-MAD, 10 runs (283 atoms): 672 to 2,338 s each on 16 vCPUs (AMD EPYC, Intel Xeon).", "r²SCAN relaxation of the stack in our DFT code, 10 runs (373 atoms): 312 to 608 s each on 16 vCPUs (AMD EPYC, Intel Xeon)."]}